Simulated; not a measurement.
{"formula": "RbKHgZnAs2", "space_group": "P3m1", "property": "plasma frequency and Fermi velocity", "method": {"name": "r²SCAN+rVV10", "program": "The DFT code and BoltzTraP2 26.3.1", "known_error": "In our tests on 28 metals, its plasma frequencies missed the measured ones by 13% in the median and were mostly too high, most of all in the magnets Fe and FeSn, at 1.7 and 2.6 times the measured."}, "notes": ["BoltzTraP2 interpolated the bands from 13742 irreducible k-points. The sums over the Fermi surface are at 300 K, without spin–orbit coupling. The plasma frequency is Drude's, unscreened. All electrons are taken to have one mean free path λ, which isn't calculated. Correlations that make electrons heavier are left out."], "caution": "Some of these results are doubtful; see the notes after them.", "structure": {"cell": {"a": 4.401, "c": 10.276}, "sites": [["Rb", "1a", 0, 0, 0], ["K", "1a", 0, 0, 0.4962], ["Hg", "1b", "1/3", "2/3", 0.7349], ["Zn", "1c", "2/3", "1/3", 0.2586], ["As", "1b", "1/3", "2/3", 0.2576], ["As", "1c", "2/3", "1/3", 0.7429]], "relaxed_in": "r²SCAN+rVV10", "starting_structure": "a calculated one from the Open Quantum Materials Database"}, "values": {"plasma_frequency_eV": 0.54, "rms_fermi_velocity_1e5_m_per_s": 3.66, "resistivity_times_mean_free_path_1e-16_ohm_m2": 752, "lowest_plasma_frequency_eV": 0.07, "highest_plasma_frequency_eV": 0.67, "resistivity_times_mean_free_path_along_best_axis_1e-16_ohm_m2": 506, "resistivity_times_mean_free_path_along_worst_axis_1e-16_ohm_m2": null}, "ground_state": {"method": "r²SCAN+rVV10", "program": "dft", "energy_above_hull_meV_per_atom": 39, "magnetic_order": "none"}, "notes_on_the_results": {"notes": ["The plasma frequency is 0.67 eV in the ab plane and 0.07 along c, with a root mean square of 0.54. On their own k-mesh, these sums have 0.024 states per eV and atom at the Fermi level.", "The resistivity times λ is 506 × 10⁻¹⁶ Ω m² in the ab plane and 28000 along c, with a harmonic mean of 752. A product of over 999 isn't given as a value, since it is only rough, and the k-mesh's noise can make it far too low.", "A plasma frequency under 0.2 eV may be mostly the k-mesh's noise.", "In this method it has few carriers, whose number rests on a slight overlap of the bands, so these figures are only rough.", "The remaining notes are on the crystal's structure and ground state.", "The ground state's bands, in r²SCAN+rVV10, touch or overlap only slightly, and that functional can close a real gap."]}, "run_times": {"this_property": ["r²SCAN+rVV10 single point with band energies (6 atoms, 243 k-points, bands at 60 k-points): 23 s on 4 vCPUs (Intel Xeon).", "r²SCAN+rVV10 single point with band energies, 16 runs (6 atoms, 243 k-points): from 7 s (bands at 320 k-points) to 3.0 min (bands at 3,436 k-points) on 16 vCPUs, summing to 15 min.", "BoltzTraP2, band interpolation and Boltzmann transport, 5 runs (6 atoms, 3 bands): from 3 s (60 irreducible k-points) to 50 s (2,730 irreducible k-points) on 4 vCPUs (AMD EPYC), summing to 66 s.", "BoltzTraP2, band interpolation and Boltzmann transport, 2 runs (6 atoms, 3 bands): 4.0 min (6,341 irreducible k-points) and 17 min (13,742 irreducible k-points) on 32 vCPUs.", "Together these used 15 vCPU-hours."]}}